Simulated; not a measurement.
{"formula": "VI2", "space_group": "P-3m1", "property": "Bader charges", "method": {"name": "r²SCAN+U+rVV10 (U = 1 eV on V), with Bader's analysis of the density", "program": "our DFT code", "known_error": "In our tests on over 100 crystals, our DFT code's and VASP's mean charges of an element differed by 0.01 e in the median, and by about 0.3 e at most, in perchlorates, where our DFT code's match a calculation with all the electrons."}, "notes": ["A Bader charge is not an oxidation state: in a salt it's usually smaller, and in an alloy it also counts how the atoms share the space.", "Our own script averages the atoms' charges, and gives any maximum of the density on a bond between two like atoms of a non-metal or metalloid to those atoms.", "The values leave out spin–orbit coupling.", "The remaining notes are on the crystal's structure and ground state.", "In our tests on five chlorides and bromides, the gap in r²SCAN with a U was up to 1.5 eV too narrow.", "r²SCAN+U+rVV10 can choose the wrong magnetic order, or give one to a crystal that really has none."], "caution": "The crystal's structure or ground state is in some doubt; see the notes after the results.", "structure": {"cell": {"a": 4.085, "c": 6.762}, "sites": [["V", "1a", 0, 0, 0], ["I", "2d", "1/3", "2/3", 0.2397]], "relaxed_in": "r²SCAN+U+rVV10 (U = 1 eV on V)", "starting_structure": "a calculated one from the Materials Project"}, "values": {"mean_charges_e": {"V": 1.22, "I": -0.61}, "mean_basin_volumes_Å3": {"V": 13.3, "I": 42.2}}, "ground_state": {"method": "r²SCAN+U+rVV10", "program": "our DFT code", "energy_above_hull_meV_per_atom": 0, "magnetic_order": "antiferromagnetic", "kind_of_order_is_decided_in_this_method": false}, "notes_on_the_results": {"notes": ["The remaining notes are on the crystal's structure and ground state.", "In its magnetic order, a distortion strains the crystal by up to 0.5% and shifts atoms by up to 0.02 Å, which is averaged out in the structure that is given."]}, "run_times": {"this_property": ["Our DFT code, r²SCAN+U+rVV10 single point with Bader charges (12 atoms, 144 k-points, spin-polarised): 39 s on 16 vCPUs (AMD EPYC)."]}}